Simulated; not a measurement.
{"formula": "Ca2VO3", "space_group": "Immm", "property": "band gap", "method": {"name": "HSE06, without phonons or spin–orbit coupling", "program": "dft", "known_error": "In our tests on seven magnetic oxides of Ti or V, HSE06's gap was 0.9 to 2.2 eV wider than the measured one."}, "notes": ["Whether the gap is direct is judged in the zone of the magnetic cell, which is twice as large as the crystal's primitive cell and folds its bands.", "Excitations within a partly filled d shell can absorb light far below this gap.", "The remaining notes are on the crystal's structure and ground state.", "r²SCAN+U can choose the wrong magnetic order, or give one to a crystal that really has none."], "caution": "The crystal's structure or ground state is in some doubt; see the notes after the results.", "values": {"band_gap_eV": 3.6, "gap_type": "indirect", "least_direct_gap_eV": 3.72, "sizes_of_the_largest_moments_within_atomic_spheres_μB": {"V": 2.26}}, "structure": {"cell": {"a": 3.27, "b": 4.639, "c": 9.769}, "sites": [["Ca", "4i", 0, 0, 0.3341], ["V", "2a", 0, 0, 0], ["O", "2d", 0.5, 0, 0.5], ["O", "4j", 0.5, 0, 0.1542]], "relaxed_in": "r²SCAN+U (U = 1 eV on V)", "starting_structure": "a calculated one from the Alexandria database"}, "ground_state": {"method": "r²SCAN+U", "program": "dft", "energy_above_hull_meV_per_atom": 42, "band_gap_eV": 2.75, "magnetic_order": "antiferromagnetic"}, "notes_on_the_results": {"notes": ["The remaining notes are on the crystal's structure and ground state.", "The lowest calculated mixture of competing phases rests on the fitted energy of V, with which that metal's compounds are usually off by 0.1 eV for each of its atoms, and seldom by over 0.3. Alloys and other metal-rich compounds of V are left out in r²SCAN+U, and one of them might lower the mixture."]}, "run_times": {"this_property": ["HSE06 single point with band energies (12 atoms, 60 k-points, bands at 4 k-points, spin-polarised): 25 s on 16 vCPUs (AMD EPYC)."]}}